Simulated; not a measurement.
{"material": "amorphous SiO₂/largely crystalline HfO₂ with an oxide layer of 75% Ti and 25% Tb", "family": "dipole layers between amorphous silica and largely crystalline hafnia", "design": {"dopant": "Tb", "codopant": "Ti", "share": 75}, "added_cations_1e14_per_cm2": {"Tb": 1.81, "Ti": 5.44}, "method": "Learned potentials made this structure. NEP89 quenched the two films, and PET-MAD relaxed them, and then, with every mass set to 25 u, melted the middle of the stack at 5000 K, held it at 3200 K for 4.5 ps, cooled it to 1400 K in 9 ps and then to 100 K, and relaxed it. r²SCAN in our DFT code at 500 eV (PAW, Γ point, dipole correction) then relaxed it for up to 12 steps, towards 0.12 eV/Å. Atoms tagged 0 stayed where the potentials put them, and those tagged 2 moved as one body. The undoped stacks' and crystalline oxides' values were calculated beforehand in our DFT code, with the same PAW files. A threshold shift is the vacuum step of a blank, which is the same stack with a layer of HfO₂, less this stack's. The learned potential is poor for open 4f shells, so it melted Y in place of Tb, and only the DFT relaxation tells the two apart. There Tb is trivalent, with its 4f electrons held in the core, so their levels are left out of the gap.", "check_against_measurements": "This method missed its check: for six elements, differences between mean shifts were 0.32 V off, where 0.25 was allowed and predicting no change gives 0.44. That supports a large change's direction, and not its size. The other quantities are unchecked. No measured shift was compared for Tb. Measured with Ti alone, in other stacks: about +0.25 V for 1 nm of its oxide (Maeng et al., Applied Physics Letters 96, 082905, 2010).", "limits": "There is no silicon channel, gate metal or fixed charge, and the layer was put at the interface by hand. The potentials have no explicit long-range electrostatics. PET-MAD's energies favour large dipoles more than r²SCAN's do, so it probably exaggerates differences between layers. The slab's free faces can set its gap. The melt's height is fixed by an assumed volume for each oxide, which the added thickness mostly repeats.", "note": "This is one small glass. Its step scatters from glass to glass by 0.6 to 1.2 V, depending on the layer, so only the mean of many is a prediction. A state's shares are as our DFT code divides it among the atoms, and another division would give other shares.", "caution": "Some of these results are doubtful; see the notes after them.", "zero_of_the_shifts": "The blank only adds HfO₂ to HfO₂, which should shift nothing, yet its vacuum step lies 0.26 ± 0.05 V from that of the stack with no layer, for an unknown cause. So the zero of these shifts is unsure by about that much, and those from the blank were mostly more negative than the measured ones. This layer's mean shift is negative from the blank and positive from the stack with no layer, so the calculation doesn't show which way it moves a threshold.", "threshold_shift_of_all_cells_V": {"mean": -0.127, "standard_error": 0.06, "cells": 128, "mean_from_the_stack_with_no_layer": 0.138}, "r2SCAN": {"vacuum_step_hafnia_less_silica_eV": -1.803, "slab_gap_eV": 2.645, "highest_filled_state_shares": {"O": 0.95, "Si": 0.04, "Hf": 0.0, "Tb": 0.0, "Ti": 0.01}, "lowest_empty_state_shares": {"O": 0.2, "Si": 0.0, "Hf": 0.03, "Tb": 0.0, "Ti": 0.76}, "threshold_shift_V": -0.196, "largest_force_left_eV_per_angstrom": 0.086, "dopants": {"Tb": {"effective_coordination_number": 5.67, "oxygen_bond_angstrom": 2.307, "share_of_its_oxygens_on_Si": 0.5, "share_of_its_oxygens_on_Hf": 0.25}, "Ti": {"effective_coordination_number": 4.88, "oxygen_bond_angstrom": 1.902, "share_of_its_oxygens_on_Si": 0.17, "share_of_its_oxygens_on_Hf": 0.75}}, "Si_O_Si_bridges": 45, "oxygens_on_one_Si": 7, "O_O_bonds": 0}, "HSE06_on_that_structure": {"vacuum_step_hafnia_less_silica_eV": -1.901, "slab_gap_eV": 3.961}, "structure_from_the_learned_potentials": {"cell_angstrom": [10.5, 10.5, 29.0], "elements": "O O O O Si O O Si O O O Si O O Si O O Si O O O O O O O O O O Si O Si O Si O O Si O Si O O O O Si O Si O O Si O O Si Si Si O O Si O O O O O Si Si O Si Si O Si Si Si O O O O O O O O O O O Hf Hf O Hf Hf O O O O O O O O O O O O O Hf O Hf O Hf O O O Hf O O O O Hf O O O O O Hf O Hf O Hf Hf Hf Hf Hf Hf Hf Hf O O O Hf Hf O O Hf O O O Hf O Hf O O Tb O O Ti O O O O O O Ti Ti O O O O Ti Ti O Ti Tb", "tags": "10111101010011110011001101001001100010001001010101010111000000010100100111211111222121211122212122222212121112221111221211211111212212222222111211111111111111111111111", "positions_angstrom": [[1.102, 1.747, 10.097], [8.316, 8.392, 5.495], [5.262, 3.53, 11.719], [1.145, 0.389, 12.35], [0.618, 1.757, 11.648], [8.58, 4.412, 12.076], [6.318, 6.711, 5.317], [2.374, 3.562, 13.343], [1.421, 1.264, 5.571], [7.333, 3.986, 16.33], [6.534, 1.057, 5.996], [5.37, 5.598, 6.008], [3.897, 9.612, 10.218], [4.191, 5.177, 9.772], [8.298, 8.622, 11.584], [9.503, 1.856, 11.758], [9.181, 1.003, 5.637], [1.27, 0.757, 8.868], [6.218, 0.303, 10.62], [7.226, 2.564, 10.659], [0.269, 9.429, 5.772], [5.67, 9.144, 5.804], [0.063, 6.206, 12.475], [3.047, 7.436, 9.123], [2.613, 5.385, 7.612], [8.052, 7.068, 12.095], [7.86, 4.992, 8.173], [8.038, 2.604, 7.354], [4.485, 4.87, 11.371], [3.978, 0.631, 5.772], [2.709, 4.539, 6.228], [9.309, 6.118, 10.149], [2.57, 8.736, 9.992], [3.137, 3.019, 6.525], [5.168, 0.045, 8.069], [8.206, 8.943, 8.396], [1.389, 9.695, 9.404], [0.126, 0.5, 6.154], [1.202, 4.577, 5.635], [2.591, 0.856, 7.941], [1.18, 3.073, 12.357], [9.595, 8.329, 7.817], [6.825, 8.054, 6.078], [5.126, 6.269, 11.942], [2.78, 1.459, 6.44], [4.463, 1.765, 10.19], [8.992, 4.563, 5.833], [9.188, 5.889, 11.772], [10.44, 6.802, 5.843], [2.828, 2.294, 14.188], [10.389, 5.257, 6.316], [0.806, 9.315, 12.429], [3.793, 6.082, 8.452], [9.768, 9.147, 11.963], [9.45, 3.557, 9.79], [5.812, 1.962, 11.249], [3.939, 5.173, 5.34], [8.042, 10.459, 7.83], [7.034, 8.044, 7.707], [0.086, 0.824, 7.767], [4.993, 6.322, 7.409], [9.786, 8.22, 6.202], [7.77, 4.099, 6.823], [8.101, 8.829, 10.004], [9.235, 4.966, 9.042], [4.922, 0.268, 9.673], [6.305, 4.276, 6.165], [5.329, 0.082, 6.446], [8.637, 3.084, 11.114], [7.97, 1.132, 6.718], [10.423, 5.112, 7.95], [1.89, 8.387, 11.514], [7.549, 1.695, 17.837], [1.99, 3.665, 19.499], [5.794, 7.116, 23.629], [1.028, 8.748, 13.932], [7.217, 7.256, 19.91], [10.016, 1.813, 17.821], [2.239, 1.335, 18.362], [5.658, 9.381, 14.737], [8.557, 1.864, 21.867], [1.837, 8.861, 23.255], [4.423, 0.112, 22.156], [7.846, 9.091, 17.932], [9.671, 3.614, 22.156], [0.715, 5.344, 19.506], [5.835, 5.359, 21.673], [7.159, 9.215, 12.633], [7.264, 3.795, 19.304], [9.88, 7.162, 20.052], [8.236, 7.11, 23.681], [2.984, 0.112, 23.68], [3.308, 5.363, 21.868], [1.881, 5.779, 17.766], [0.544, 7.114, 23.627], [4.752, 3.625, 20.067], [5.794, 3.612, 23.631], [0.587, 8.86, 21.67], [2.985, 3.612, 23.683], [1.836, 5.362, 23.255], [8.236, 0.111, 23.68], [7.089, 8.861, 23.257], [4.628, 0.081, 19.984], [1.837, 1.86, 23.256], [4.614, 7.021, 19.841], [0.585, 5.363, 21.669], [3.52, 0.014, 16.325], [0.733, 8.745, 19.604], [0.101, 10.287, 16.105], [3.308, 1.863, 21.867], [8.559, 8.861, 21.866], [8.556, 5.363, 21.865], [6.231, 9.07, 19.553], [7.179, 0.212, 19.954], [9.973, 3.567, 19.967], [4.724, 1.885, 18.128], [8.236, 3.614, 23.683], [5.835, 1.854, 21.673], [5.77, 7.533, 13.289], [0.584, 1.853, 21.671], [5.974, 5.399, 16.302], [10.351, 0.068, 19.943], [7.088, 1.86, 23.257], [3.272, 7.321, 18.333], [6.26, 1.945, 19.509], [5.961, 5.376, 19.554], [0.637, 1.938, 19.516], [8.603, 7.212, 18.432], [4.422, 3.613, 22.16], [8.682, 3.522, 17.696], [2.985, 7.112, 23.681], [5.836, 8.86, 21.673], [1.893, 7.015, 19.866], [9.673, 0.113, 22.154], [7.088, 5.362, 23.258], [3.308, 8.862, 21.866], [0.544, 3.614, 23.625], [4.423, 7.114, 22.156], [5.795, 0.113, 23.629], [0.544, 0.112, 23.627], [1.911, 4.701, 14.45], [8.734, 0.244, 17.077], [6.42, 6.359, 14.628], [9.673, 7.113, 22.154], [10.379, 8.239, 17.749], [4.704, 4.81, 17.903], [1.876, 6.67, 13.416], [2.388, 8.287, 16.436], [6.06, 1.39, 12.879], [1.165, 4.94, 16.184], [6.954, 6.195, 17.756], [7.931, 0.434, 15.251], [4.9, 9.077, 17.907], [2.57, 3.462, 16.776], [0.54, 6.645, 15.471], [4.506, 7.028, 16.567], [3.486, 3.347, 18.351], [0.697, 8.454, 15.959], [3.893, 7.775, 14.075], [10.352, 3.808, 16.285], [9.588, 5.415, 18.18], [3.115, 4.715, 12.344], [3.757, 0.138, 18.264], [4.196, 8.69, 15.774], [2.506, 9.22, 18.829], [6.752, 0.11, 13.912], [1.852, 1.469, 15.987]]}, "structure_after_r2SCAN": {"cell_angstrom": [10.5, 10.5, 29.0], "elements": "O O O O Si O O Si O O O Si O O Si O O Si O O O O O O O O O O Si O Si O Si O O Si O Si O O O O Si O Si O O Si O O Si Si Si O O Si O O O O O Si Si O Si Si O Si Si Si O O O O O O O O O O O Hf Hf O Hf Hf O O O O O O O O O O O O O Hf O Hf O Hf O O O Hf O O O O Hf O O O O O Hf O Hf O Hf Hf Hf Hf Hf Hf Hf Hf O O O Hf Hf O O Hf O O O Hf O Hf O O Tb O O Ti O O O O O O Ti Ti O O O O Ti Ti O Ti Tb", "tags": "10111101010011110011001101001001100010001001010101010111000000010100100111211111222121211122212122222212121112221111221211211111212212222222111211111111111111111111111", "positions_angstrom": [[1.124, 1.774, 10.071], [8.316, 8.392, 5.495], [5.384, 3.584, 11.674], [1.261, 0.467, 12.325], [0.69, 1.825, 11.627], [8.64, 4.453, 12.088], [6.318, 6.711, 5.317], [2.545, 3.624, 13.176], [1.421, 1.264, 5.571], [7.569, 3.993, 15.99], [6.534, 1.057, 5.996], [5.37, 5.598, 6.008], [3.928, 9.66, 10.184], [4.258, 5.147, 9.694], [8.454, 8.667, 11.533], [9.582, 1.91, 11.805], [9.181, 1.003, 5.637], [1.27, 0.757, 8.868], [6.261, 0.342, 10.586], [7.318, 2.57, 10.642], [0.269, 9.429, 5.772], [5.67, 9.144, 5.804], [0.19, 6.21, 12.359], [3.083, 7.445, 9.109], [2.613, 5.385, 7.612], [8.2, 7.14, 12.108], [7.86, 4.992, 8.173], [8.038, 2.604, 7.354], [4.628, 4.915, 11.265], [3.978, 0.631, 5.772], [2.709, 4.539, 6.228], [9.289, 6.139, 10.123], [2.627, 8.767, 9.933], [3.137, 3.019, 6.525], [5.168, 0.045, 8.069], [8.206, 8.943, 8.396], [1.405, 9.7, 9.393], [0.126, 0.5, 6.154], [1.202, 4.577, 5.635], [2.591, 0.856, 7.941], [1.274, 3.156, 12.285], [9.595, 8.329, 7.817], [6.825, 8.054, 6.078], [5.285, 6.328, 11.757], [2.78, 1.459, 6.44], [4.514, 1.815, 10.183], [8.992, 4.563, 5.833], [9.275, 5.912, 11.744], [10.44, 6.802, 5.843], [3.067, 2.358, 13.963], [10.389, 5.257, 6.316], [0.941, 9.389, 12.326], [3.793, 6.082, 8.452], [9.925, 9.211, 11.823], [9.511, 3.58, 9.81], [5.89, 1.995, 11.217], [3.939, 5.173, 5.34], [8.042, 10.459, 7.83], [7.034, 8.044, 7.707], [0.086, 0.824, 7.767], [4.993, 6.322, 7.409], [9.786, 8.22, 6.202], [7.77, 4.099, 6.823], [8.125, 8.835, 9.988], [9.235, 4.966, 9.042], [4.953, 0.316, 9.658], [6.305, 4.276, 6.165], [5.329, 0.082, 6.446], [8.703, 3.117, 11.135], [7.97, 1.132, 6.718], [10.423, 5.112, 7.95], [1.998, 8.425, 11.452], [7.825, 1.73, 17.532], [2.238, 3.701, 19.221], [6.071, 7.144, 23.293], [1.165, 8.782, 13.796], [7.472, 7.245, 19.592], [10.302, 1.841, 17.506], [2.51, 1.392, 18.094], [5.894, 9.394, 14.594], [8.833, 1.892, 21.53], [2.113, 8.889, 22.919], [4.7, 0.141, 21.82], [8.044, 9.064, 17.621], [9.947, 3.643, 21.82], [0.968, 5.384, 19.192], [6.112, 5.387, 21.337], [7.331, 9.317, 12.525], [7.517, 3.825, 18.974], [10.132, 7.169, 19.719], [8.513, 7.139, 23.345], [3.261, 0.14, 23.344], [3.584, 5.391, 21.532], [2.126, 5.808, 17.492], [0.82, 7.142, 23.291], [5.007, 3.637, 19.74], [6.071, 3.64, 23.295], [0.863, 8.889, 21.334], [3.261, 3.64, 23.347], [2.113, 5.39, 22.919], [8.512, 0.14, 23.343], [7.365, 8.889, 22.92], [4.914, 0.123, 19.653], [2.113, 1.888, 22.919], [4.882, 7.054, 19.516], [0.861, 5.391, 21.333], [3.692, 0.045, 16.042], [0.973, 8.782, 19.29], [0.327, 10.324, 15.866], [3.584, 1.892, 21.531], [8.835, 8.89, 21.53], [8.833, 5.391, 21.529], [6.48, 9.075, 19.217], [7.448, 0.219, 19.592], [10.224, 3.609, 19.639], [4.982, 1.906, 17.782], [8.512, 3.642, 23.347], [6.111, 1.882, 21.337], [5.963, 7.616, 13.072], [0.861, 1.881, 21.335], [6.185, 5.376, 15.987], [10.583, 0.104, 19.612], [7.364, 1.888, 22.921], [3.507, 7.36, 18.04], [6.51, 1.957, 19.173], [6.212, 5.386, 19.215], [0.888, 1.986, 19.207], [8.829, 7.203, 18.112], [4.698, 3.642, 21.823], [8.928, 3.535, 17.334], [3.261, 7.14, 23.345], [6.112, 8.888, 21.337], [2.14, 7.066, 19.57], [9.95, 0.141, 21.818], [7.364, 5.39, 22.921], [3.584, 8.89, 21.53], [0.821, 3.642, 23.289], [4.699, 7.142, 21.82], [6.071, 0.141, 23.293], [0.82, 0.141, 23.291], [2.131, 4.763, 14.294], [9.006, 0.233, 16.862], [6.6, 6.404, 14.361], [9.95, 7.141, 21.818], [10.565, 8.309, 17.475], [4.944, 4.796, 17.581], [2.049, 6.717, 13.239], [2.587, 8.288, 16.198], [6.152, 1.463, 12.843], [1.303, 4.977, 15.958], [7.192, 6.192, 17.418], [8.199, 0.46, 15.052], [5.109, 9.094, 17.586], [2.734, 3.502, 16.533], [0.691, 6.67, 15.256], [4.71, 7.021, 16.285], [3.718, 3.356, 18.052], [0.895, 8.483, 15.732], [4.076, 7.877, 13.823], [10.549, 3.755, 15.915], [9.886, 5.434, 17.796], [3.236, 4.79, 12.183], [3.994, 0.172, 17.94], [4.39, 8.712, 15.526], [2.742, 9.279, 18.548], [6.927, 0.181, 13.808], [2.001, 1.522, 15.735]]}, "notes_on_the_results": {"known_limit": "Where our DFT code holds a lanthanide's 4f shell in the core, it uses pslibrary's PAW files with an added f projector. That projector was set by agreement with VASP, so a repeat in VASP isn't wholly independent. "}, "run_times": ["melt and quench of 2 cells with the learned potential PET-MAD, 64 runs (167 atoms): 2,082 to 5,155 s each on 4 vCPUs (AMD EPYC, Intel Xeon).", "r²SCAN relaxation in our DFT code, 128 runs (167 atoms): 120 to 1,335 s each on 16 vCPUs (AMD EPYC, Intel Xeon).", "HSE06 single point in our DFT code, 4 runs (167 atoms): 457 to 1,070 s each on 16 vCPUs (AMD EPYC, Intel Xeon)."]}